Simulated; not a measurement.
{"formula": "Hg2C2S3I4", "space_group": "P2_1/c", "property": "orbital make-up of the electronic states", "method": {"name": "r²SCAN+rVV10, with Löwdin's projections of the states", "program": "our DFT code", "known_error": "In our tests on 61 crystals, our DFT code and VASP agreed within 0.05 eV on a centre and 1 point on a share nine times in ten, but another choice of orbitals often changes a share by 10 to 60% of itself, and typically moves a centre by 0.1 eV, or by 0.3 for an early metal's d and 0.7 for a metal's p."}, "notes": ["Our DFT code projects the states on free atoms' orbitals, made orthogonal by Löwdin's method, and our own script averages over energy, so counts and shares are approximate.", "A shell's centre is the mean energy of the middle 80% of its filled states, over all its element's atoms, and its marks are the means around their 10% and 90% points. Its count includes its share of the bonds, so a formally empty shell has one too.", "Energies are from the valence-band top, and states are counted down to −17 eV. A shell may have gaps between its marks, so its centre is a mean and needn't be a level. Weight in a distant band can pull a mark far out, and the centre too.", "The shares of the highest filled and the lowest empty state are means over any states that are degenerate with them. Those within 0.3 eV can differ, since a flatter band nearby can outweigh that state.", "The rest of the states lies in shells that aren't named, such as most elements' outer s, or in no orbital, as between the atoms. Most metals' empty p shells aren't projected on, so their neighbours' counts and shares take in part of that weight.", "These states are calculated without spin–orbit coupling, which would split Hg 5d and I 5p.", "The remaining notes are on the crystal's structure and ground state.", "The gap in r²SCAN+rVV10 is typically 20 to 30% too narrow, by our tests.", "With spin–orbit coupling a gap in r²SCAN+rVV10 is usually too narrow, so it needn't be nearer the real one than the gap without."], "caution": "The crystal's structure or ground state is in some doubt; see the notes after the results.", "structure": {"cell": {"a": 8.593, "b": 11.234, "c": 13.418, "beta": 91.59}, "sites": [["Hg", "4e", 0.0124, 0.2268, 0.3354], ["Hg", "4e", 0.2687, 0.0308, 0.014], ["C", "4e", 0.2555, 0.5052, 0.0914], ["C", "4e", 0.4752, 0.5472, 0.9717], ["S", "4e", 0.0895, 0.5022, 0.1533], ["S", "4e", 0.2942, 0.6036, 0.9966], ["S", "4e", 0.4012, 0.0965, 0.6182], ["I", "4e", 0.0404, 0.1754, 0.0758], ["I", "4e", 0.2463, 0.6402, 0.701], ["I", "4e", 0.3242, 0.2247, 0.3419], ["I", "4e", 0.4202, 0.6037, 0.3798]], "relaxed_in": "r²SCAN+rVV10", "starting_structure": "a measured one from the Crystallography Open Database"}, "values": {"filled_shells": {"Hg 5d": {"electrons_per_atom": 10.0, "centre_eV": -6.16, "lower_mark_eV": -6.5, "upper_mark_eV": -5.4}, "C 2p": {"electrons_per_atom": 3.1, "centre_eV": null, "lower_mark_eV": null, "upper_mark_eV": -2.5}, "S 3p": {"electrons_per_atom": 3.9, "centre_eV": null, "lower_mark_eV": null, "upper_mark_eV": -0.6}, "I 5p": {"electrons_per_atom": 5.4, "centre_eV": -1.4, "lower_mark_eV": -3.9, "upper_mark_eV": -0.3}}, "shares_within_0.3_eV_of_the_valence_band_top_percent": {"I 5p": 62, "S 3p": 27, "C 2p": 7, "Hg 5d": 3, "the rest": 2}, "shares_within_0.3_eV_of_the_conduction_band_bottom_percent": {"S 3p": 30, "C 2p": 28, "I 5p": 17, "Hg 5d": 1, "the rest": 24}, "shares_of_the_highest_filled_state_percent": {"I 5p": 63, "S 3p": 28, "C 2p": 5, "Hg 5d": 3, "the rest": 1}, "shares_of_the_lowest_empty_state_percent": {"C 2p": 28, "S 3p": 28, "I 5p": 19, "Hg 5d": 1, "the rest": 24}}, "ground_state": {"method": "r²SCAN+rVV10", "program": "our DFT code", "energy_above_hull_meV_per_atom": 137, "magnetic_order": "none"}, "notes_on_the_results": {"notes": ["Part of C 2p lies far down, among the s bands, which pull its lower mark down to −14.5 eV, and can pull its centre too, which comes out at −7.13 eV, so neither is given as a value.", "Part of S 3p lies far down, among the s bands, which pull its lower mark down to −8.5 eV, and can pull its centre too, which comes out at −3.82 eV, so neither is given as a value.", "The remaining notes are on the crystal's structure and ground state.", "The ground state's band edges weren't searched for again with spin–orbit coupling, so its gap with that may be too wide."]}, "run_times": {"this_property": ["Our DFT code, r²SCAN+rVV10 single point with density of states (44 atoms, 3×3×3 k-mesh, 175-point k-mesh for the density of states): 8.1 min on 16 vCPUs (Intel Xeon)."]}}